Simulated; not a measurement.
{"subject": "Diffusion of O as an interstitial along the coincidence interface of tetragonal MoSi2(110) with N-terminated WC-type TaN(0001)", "series": ["Interstitials diffusing along the coincidence interface of tetragonal MoSi2(110) with N-terminated WC-type TaN(0001), in which the moving element changes", "Diffusion of O as an interstitial along interfaces of MoSi2 (C11b), in which the liner or cap changes"], "method": "Plane-wave PAW r²SCAN, at a cutoff of 540 eV, with no spin–orbit coupling, zero-point energy, tunnelling or entropy. The periodic cell has 141 sites and one defect, 9.0 Å from its images. Its size is fixed, as are the atoms at its second interface, 14.3 Å away through the MoSi2 and 10.5 Å on the other side. The perfect crystal's cell has 81 sites, and meshes that are about as dense. The perfect crystal's lowest form was also relaxed in r²SCAN in a cell of 432 sites. That changes its lowest energy by -0.08 eV in r²SCAN, -0.08 eV in PBEsol and -0.08 eV in RPBE, and the segregation energies count from there. The perfect crystal's barriers are still the smaller cell's. A learned potential proposed the defect's forms and the hops between them, some of several atoms at once, from 4.5 Å into the MoSi2, where heights are negative, to 1.0 Å beyond the interface. The guest wasn't tried on the sites of the TaN or inside that, where it may lie lower. An optimiser of ours then relaxed on r²SCAN's forces the forms that might be lowest, and the forms and saddles of the lowest routes, aiming at 0.03 eV/Å, on 6 k-points and with a Gaussian smearing of 0.25 eV. Those runs had no spin. Hops in which atoms pass from site to site in a ring round the cell, or that take an antisite about half its width from the rest of the defect, were left out. Each relaxed hop was traced from end to end, in steps that move no atom by more than about 1 Å, so a short one may have no points but its ends and its top. No frequencies were calculated. Each energy is a single point on 33 k-points, with a search for lower electronic states, extrapolated from a smearing of 0.15 eV. There the program solves a few k-points and interpolates to the rest, and the search's trials take a coarser mesh. The other methods are such single points on r²SCAN's deciding structures, on 33 k-points, scaled to their own volume of MoSi2: PBEsol (510 eV, lengths × 0.9978) and RPBE (510 eV, lengths × 1.0101). Lengths, charges and moments are r²SCAN's. A route is a chain of hops that carries O on without end, at least partly along the named direction, and its migration barrier is its highest point over that defect's lowest form. Each migration barrier counts from the lowest state in its own cell, so where the interface binds the mover it can have a higher one than the crystal and still carry more.", "known_errors": "In random cases without a gap, a second search, twice as hard and on another potential, changed the easiest direction's value by 0.03 eV on average (2% of the mean value), and by over 0.1 eV in 4 of 32, and the other direction's by 0.02 eV on average (1% of the mean value), and by over 0.1 eV in 3 of 32. In tests, mostly of metals' grain boundaries, a new search in a cell of about twice the area changed the easiest direction's value by 0.15 eV on average (8% of the mean value), and by over 0.1 eV in 7 of 12, and the other direction's by 0.13 eV on average (6% of the mean value), and by over 0.1 eV in 3 of 11. One ordered boundary or interface at 0 K isn't a real one, which is more disordered and has many routes. In MoSi2 and WSi2 a defect's energy can converge slowly with the cell's size. So a weak binding's sign may differ at a lower coverage. ", "lab_check": "This sort missed its lab check, of activation energies along wires' interfaces. Differences between liners or caps were off by 0.39 eV, or 128% of their measured size. Real liners and caps are often amorphous, and ours are crystals.", "clean_interface": {"method": "r²SCAN", "surface_cells_of_wire_and_partner": [4, 9], "angle_between_their_shortest_lattice_vectors_deg": 0.1, "wire_strain_percent": 0, "partner_principal_strains_percent": [2.8, 2.5], "wire_thickness_A": 14.3, "partner_thickness_A": 10.6, "wire_atoms_in_a_full_layer": 12, "wire_atoms_added_at_the_interface": 6, "wires_outer_layers": [{"atoms": 6, "spacing_from_the_partners_first_layer_A": 1.35}, {"atoms": 12, "spacing_from_the_partners_first_layer_A": 3.45}], "pairs_across_the_interface": {"Mo-N": {"shortest_A": 2.06, "within_2.7_A": {"pairs_per_nm2": 8.5, "mean_A": 2.26}}, "Mo-Ta": {"shortest_A": 2.85, "within_3.89_A": {"pairs_per_nm2": 7.1, "mean_A": 3.18}}, "Si-N": {"shortest_A": 1.71, "within_2.18_A": {"pairs_per_nm2": 9.9, "mean_A": 1.8}}, "Si-Ta": {"shortest_A": 2.56, "within_3.37_A": {"pairs_per_nm2": 7.1, "mean_A": 2.83}}}, "work_of_parting_one_layer_within_the_wire_J_m2": 4.0, "found_by": "learned potentials' searches over translations and the number of the wire's formula units, with the lowest forms relaxed in r²SCAN. The orientation and termination were chosen, and the interface was kept sharp.", "antisites": "The clean interface already has Si near a site of the crystal's Mo (0.3 Å from the plane). Sites here are named by their atoms in the clean cell. So a guest or vacancy in such an atom's place is really on the other sublattice, and its binding includes that antisite's removal, while the other element in its place restores the crystal's order."}, "in_the_perfect_crystal": [{"defect": "O as an interstitial", "searched": {"PET-MAD": {"starts": 34, "forms": 5, "paths": 188}, "r²SCAN": {"forms": 4, "paths": 18, "further_tops_looked_at": 24}}, "forms": [{"form": "A", "O": {"neighbours_A": {"Si": [1.79, 1.79], "Mo": [2.04, 2.04]}, "next_atom_beyond_those_A": 2.54, "Voronoi_volume_A3": 8.7, "Bader_charge_e": -1.67}, "over_the_lowest_form_eV": {"r²SCAN": 0.0}}, {"form": "B", "O": {"neighbours_A": {"Si": [1.6, 1.74], "Mo": [1.98]}, "next_atom_beyond_those_A": 2.5, "Voronoi_volume_A3": 9.4, "Bader_charge_e": -1.72}, "over_the_lowest_form_eV": {"r²SCAN": 0.14}}], "main_hops": [{"hop": 1, "between_forms": ["B", "B"], "atoms_that_move_A": [["O", 0.9]], "O_at_the_top": {"neighbours_A": {"Si": [1.62, 1.92, 1.95], "Mo": [1.99]}, "next_atom_beyond_those_A": 2.79, "Voronoi_volume_A3": 9.2, "Bader_charge_e": -1.74}, "top_over_its_two_ends_eV": {"r²SCAN": [0.05, 0.05]}, "top_over_the_lowest_form_eV": {"r²SCAN": 0.18}}, {"hop": 2, "between_forms": ["B", "A"], "atoms_that_move_A": [["O", 1.44]], "O_at_the_top": {"neighbours_A": {"Si": [1.83, 1.83, 1.88], "Mo": [2.02]}, "next_atom_beyond_those_A": 2.55, "Voronoi_volume_A3": 9.0, "Bader_charge_e": -1.74}, "top_over_its_two_ends_eV": {"r²SCAN": [0.72, 0.86]}, "top_over_the_lowest_form_eV": {"r²SCAN": 0.86}}], "lowest_route_in_any_direction": {"hops_in_a_repeat": 3, "repeat_A": 3.2, "highest_hop": 2, "migration_barrier_eV": {"r²SCAN": 0.86, "PBEsol": 0.87, "RPBE": 0.82}}}], "at_the_interface": [{"defect": "O as an interstitial", "searched": {"PET-MAD": {"starts": 224, "forms": 107, "paths": 1525}, "r²SCAN": {"forms": 23, "paths": 27, "further_tops_looked_at": 62}}, "forms": [{"form": "A", "O": {"height_A": -0.74, "neighbours_A": {"Si": [1.67, 1.73]}, "next_atom_beyond_those_A": 2.3, "Voronoi_volume_A3": 12.3, "Bader_charge_e": -1.66}, "over_the_lowest_form_eV": {"r²SCAN": 0.0}}, {"form": "B", "O": {"height_A": -0.75, "neighbours_A": {"Si": [1.7, 1.71]}, "next_atom_beyond_those_A": 2.25, "Voronoi_volume_A3": 12.3, "Bader_charge_e": -1.65}, "atoms_between_sites": ["O", "Si"], "host_atoms_well_off_their_sites": 1, "over_the_lowest_form_eV": {"r²SCAN": 0.23}}, {"form": "C", "O": {"height_A": -0.62, "neighbours_A": {"Si": [1.71, 1.78, 1.89]}, "next_atom_beyond_those_A": 2.53, "Voronoi_volume_A3": 11.0, "Bader_charge_e": -1.74}, "atoms_between_sites": ["O", "Si"], "host_atoms_well_off_their_sites": 1, "over_the_lowest_form_eV": {"r²SCAN": 0.42}}, {"form": "D", "O": {"height_A": -0.57, "neighbours_A": {"Si": [1.7, 1.7]}, "next_atom_beyond_those_A": 2.23, "Voronoi_volume_A3": 11.9, "Bader_charge_e": -1.6, "moment_muB": 0.0}, "over_the_lowest_form_eV": {"r²SCAN": 0.95}}, {"form": "E", "O": {"height_A": -0.54, "neighbours_A": {"Si": [1.69, 1.75]}, "next_atom_beyond_those_A": 2.16, "Voronoi_volume_A3": 12.1, "Bader_charge_e": -1.6}, "over_the_lowest_form_eV": {"r²SCAN": 1.49}}, {"form": "F", "O": {"height_A": -0.35, "neighbours_A": {"Si": [1.68, 1.7]}, "next_atom_beyond_those_A": 2.08, "Voronoi_volume_A3": 11.8, "Bader_charge_e": -1.62}, "atoms_between_sites": ["O", "Si"], "host_atoms_well_off_their_sites": 1, "over_the_lowest_form_eV": {"r²SCAN": 1.7}}, {"form": "G", "O": {"height_A": -0.61, "neighbours_A": {"Si": [1.67, 1.76]}, "next_atom_beyond_those_A": 2.22, "Voronoi_volume_A3": 12.0, "Bader_charge_e": -1.62}, "atoms_between_sites": ["O", "Si"], "host_atoms_well_off_their_sites": 1, "over_the_lowest_form_eV": {"r²SCAN": 1.79}}], "main_hops": [{"hop": 1, "between_forms": ["E", "G"], "atoms_that_move_A": [["O", 1.17], ["Si", 1.1]], "O_at_the_top": {"height_A": -0.61, "neighbours_A": {"Si": [1.67, 1.76]}, "next_atom_beyond_those_A": 2.22, "Voronoi_volume_A3": 12.0, "Bader_charge_e": -1.62}, "top": "Its higher end, as no barrier was found between the two.", "top_over_its_two_ends_eV": {"r²SCAN": [0.31, 0.0]}, "top_over_the_lowest_form_eV": {"r²SCAN": 1.79}}, {"hop": 2, "between_forms": ["G", "C"], "atoms_that_move_A": [["O", 1.5], ["Si", 0.98]], "O_at_the_top": {"height_A": -0.61, "neighbours_A": {"Si": [1.67, 1.76]}, "next_atom_beyond_those_A": 2.22, "Voronoi_volume_A3": 12.0, "Bader_charge_e": -1.62}, "top": "Its higher end, as no barrier was found between the two.", "top_over_its_two_ends_eV": {"r²SCAN": [0.0, 1.37]}, "top_over_the_lowest_form_eV": {"r²SCAN": 1.79}}, {"hop": 3, "between_forms": ["B", "F"], "atoms_that_move_A": [["O", 1.33]], "O_at_the_top": {"height_A": -0.39, "neighbours_A": {"Si": [1.67, 2.0], "Mo": [2.13]}, "next_atom_beyond_those_A": 2.43, "Voronoi_volume_A3": 12.1, "Bader_charge_e": -1.52}, "top_over_its_two_ends_eV": {"r²SCAN": [1.57, 0.1]}, "top_over_the_lowest_form_eV": {"r²SCAN": 1.8}}, {"hop": 4, "between_forms": ["D", "F"], "atoms_that_move_A": [["O", 1.45], ["Si", 1.09]], "O_at_the_top": {"height_A": -0.43, "neighbours_A": {"Si": [1.81, 1.84]}, "next_atom_beyond_those_A": 2.11, "Voronoi_volume_A3": 10.7, "Bader_charge_e": -1.57}, "top_over_its_two_ends_eV": {"r²SCAN": [0.94, 0.19]}, "top_over_the_lowest_form_eV": {"r²SCAN": 1.89}}], "lowest_route_along_[-111]": {"hops_in_a_repeat": 9, "repeat_A": {"[-111]": 4.5, "the normal to [-111]": 7.84}, "highest_hop": 4, "migration_barrier_eV": {"r²SCAN": 1.89, "PBEsol": 1.72, "RPBE": 1.81}}, "lowest_route_along_the_normal_to_[-111]": {"hops_in_a_repeat": 9, "repeat_A": {"[-111]": 4.5, "the normal to [-111]": 7.84}, "highest_hop": 4, "migration_barrier_eV": {"r²SCAN": 1.89, "PBEsol": 1.72, "RPBE": 1.81}}}], "result": {"in the perfect crystal": {"migration_barrier_eV": {"r²SCAN": 0.86, "PBEsol": 0.87, "RPBE": 0.82}}, "along [-111]": {"migration_barrier_eV": {"r²SCAN": 1.89, "PBEsol": 1.72, "RPBE": 1.81}}, "along the normal to [-111]": {"migration_barrier_eV": {"r²SCAN": 1.89, "PBEsol": 1.72, "RPBE": 1.81}}, "segregation_energy_eV_negative_if_bound": {"r²SCAN": -4.21, "PBEsol": -3.97, "RPBE": -3.93}, "easiest_top_over_the_lowest_state_in_the_perfect_crystal_eV": {"r²SCAN": -2.32, "PBEsol": -2.25, "RPBE": -2.12}, "easiest_direction_less_the_perfect_crystal_eV": {"r²SCAN": 1.03, "PBEsol": 0.85, "RPBE": 0.99}, "agreement": "The methods agree on the sign. In r²SCAN, PBEsol and RPBE the migration barrier is higher along the interface. They span 0.18 eV, or 17% of the largest.", "with_the_segregation_energy_counted": {"about": "That difference plus the segregation energy is the change in the activation energy of the flux that this defect carries, while it's dilute and in equilibrium with the perfect crystal. A strongly bound one soon fills its sites, and then gains less. Another defect may carry more.", "easiest_direction_less_the_perfect_crystal_eV": {"r²SCAN": -3.18, "PBEsol": -3.12, "RPBE": -2.93}, "agreement": "The methods agree on the sign. In r²SCAN, PBEsol and RPBE that flux has a lower activation energy along the interface. They span 0.25 eV, or 8% of the largest."}, "log10_rates": {"about": "The common logarithm of (kT/h) exp(−E/kT), per second, with that migration barrier as E. The prefactor is assumed, and entropies and correlation are left out, so it may be off by a few powers of ten. It's for a defect that is already there.", "at_100_C": {"easiest direction": {"r²SCAN": -12.6, "PBEsol": -10.3, "RPBE": -11.6, "spread": 2.3}, "perfect crystal": {"r²SCAN": 1.3, "PBEsol": 1.1, "RPBE": 1.8, "spread": 0.7}}, "at_400_C": {"easiest direction": {"r²SCAN": -1.0, "PBEsol": 0.3, "RPBE": -0.4, "spread": 1.3}, "perfect crystal": {"r²SCAN": 6.7, "PBEsol": 6.6, "RPBE": 7.0, "spread": 0.4}}}}, "structures": {"of": "O as an interstitial, at the interface, relaxed in r²SCAN", "cell_A": [[9.0347, 0.0, 0.0], [4.4959, 7.8367, 0.0], [0.5034, -0.3891, 24.8409]], "interface_at_z_A": 12.42, "symbols": "Mo Si Si Mo Si Si Mo Si Si Mo Si Si Ta Ta Ta Ta Ta Ta Ta Ta Ta N N N N N N N N N Mo Si Si Mo Si Si Mo Si Si Mo Si Si Mo Si Si Mo Si Si Mo Si Si Mo Si Si Mo Si Si Mo Si Si Mo Si Si Mo Si Si Mo Si Si Mo Si Si Mo Si Si Mo Si Si Mo Si Si Mo Si Si Mo Si Si Mo Si Si N N N N N N N N N Ta Ta Ta Ta Ta Ta Ta Ta Ta N N N N N N N N N Ta Ta Ta Ta Ta Ta Ta Ta Ta N N N N N N N N N Si Si Si Mo Mo Si O", "lowest_form_A": [[2.98, -0.02, 23.65], [5.33, 1.34, 23.78], [2.99, 2.55, 23.76], [7.5, -0.09, 23.97], [9.59, 1.34, 23.72], [7.54, 2.62, 24.21], [5.16, 3.94, 23.97], [7.45, 5.04, 23.71], [5.28, 6.55, 23.71], [9.79, 3.93, 23.94], [11.97, 5.19, 24.12], [9.71, 6.55, 23.77], [3.0, 3.5, 20.78], [1.52, 0.86, 20.77], [4.47, 6.08, 20.78], [9.02, 3.48, 20.84], [7.52, 0.87, 20.87], [10.54, 6.08, 20.79], [6.01, 3.48, 20.86], [4.5, 0.86, 20.8], [7.51, 6.12, 20.77], [10.51, 4.34, 21.98], [9.16, 1.66, 22.0], [12.02, 6.95, 21.99], [7.5, 4.51, 22.0], [5.9, 1.68, 22.08], [8.97, 6.95, 22.12], [4.48, 4.36, 21.99], [2.97, 1.72, 22.11], [6.0, 6.96, 22.06], [8.11, 6.25, 1.26], [10.37, 7.56, 1.3], [3.58, 1.0, 1.24], [12.64, 6.25, 1.35], [5.88, 7.57, 1.18], [8.14, 0.98, 1.3], [5.84, 2.31, 1.34], [8.15, 3.64, 1.4], [5.83, 4.96, 1.3], [10.39, 2.32, 1.26], [3.61, 3.62, 1.3], [10.35, 4.92, 1.34], [9.26, 4.28, 3.56], [11.54, 5.6, 3.56], [9.23, 6.89, 3.53], [4.74, 4.27, 3.56], [7.0, 5.6, 3.54], [4.73, 6.89, 3.56], [7.0, 0.37, 3.56], [9.28, 1.66, 3.54], [6.98, 2.96, 3.57], [2.49, 0.36, 3.54], [4.74, 1.66, 3.57], [2.46, 2.95, 3.54], [10.39, 2.31, 5.8], [3.63, 3.63, 5.81], [10.39, 4.92, 5.81], [5.88, 2.31, 5.82], [8.15, 3.62, 5.82], [5.86, 4.92, 5.8], [12.65, 6.24, 5.82], [5.87, 7.55, 5.82], [8.13, 1.0, 5.82], [8.13, 6.23, 5.8], [10.4, 7.55, 5.82], [3.6, 1.0, 5.81], [2.5, 0.34, 8.07], [4.74, 1.67, 8.09], [2.46, 2.93, 8.04], [7.03, 0.34, 8.11], [9.28, 1.64, 8.1], [7.0, 2.96, 8.06], [4.74, 4.29, 8.05], [7.05, 5.59, 8.01], [4.74, 6.88, 8.12], [9.28, 4.27, 8.06], [11.53, 5.58, 8.1], [9.27, 6.88, 8.05], [8.17, 6.22, 10.27], [5.75, -0.16, 10.27], [3.57, 1.0, 10.4], [12.67, 6.14, 10.32], [5.95, 7.49, 10.47], [8.11, 1.12, 10.47], [5.86, 2.39, 10.23], [8.2, 3.61, 10.24], [5.98, 5.03, 10.18], [10.39, 2.27, 10.32], [3.55, 3.52, 10.19], [10.42, 4.8, 10.4], [10.52, 4.24, 13.73], [9.13, 1.8, 13.76], [11.96, 6.93, 13.93], [7.59, 4.49, 13.79], [6.0, 1.72, 13.81], [9.03, 6.86, 13.77], [4.45, 4.37, 13.86], [2.83, 1.85, 13.8], [5.93, 6.98, 13.84], [3.01, 3.49, 15.09], [1.48, 0.84, 15.08], [4.49, 6.1, 15.1], [8.97, 3.53, 15.06], [7.55, 0.92, 15.08], [10.5, 6.05, 15.11], [6.02, 3.49, 15.01], [4.45, 0.89, 15.0], [7.47, 6.14, 15.12], [10.5, 4.35, 16.53], [9.01, 1.74, 16.55], [12.01, 6.98, 16.56], [7.5, 4.37, 16.52], [6.0, 1.74, 16.49], [9.01, 6.98, 16.52], [4.51, 4.36, 16.52], [3.0, 1.74, 16.52], [5.97, 6.97, 16.57], [3.0, 3.48, 17.93], [1.49, 0.88, 17.94], [4.49, 6.1, 17.95], [9.01, 3.48, 17.94], [7.51, 0.88, 17.95], [10.51, 6.1, 17.95], [6.0, 3.48, 17.93], [4.5, 0.88, 17.92], [7.5, 6.1, 17.94], [10.52, 4.35, 19.33], [9.02, 1.74, 19.36], [12.02, 6.97, 19.34], [7.51, 4.36, 19.35], [6.0, 1.74, 19.37], [9.02, 6.97, 19.34], [4.5, 4.35, 19.33], [3.0, 1.75, 19.34], [5.99, 6.96, 19.33], [8.08, 5.74, 12.65], [6.4, 1.08, 12.26], [4.46, 4.85, 12.24], [8.8, -0.04, 12.59], [10.72, 6.38, 12.3], [10.56, 2.62, 12.84], [5.88, 4.17, 11.68]], "top_of_the_easiest_route_A": [[2.98, -0.02, 23.65], [5.33, 1.34, 23.78], [2.99, 2.55, 23.76], [7.5, -0.09, 23.97], [9.59, 1.34, 23.72], [7.54, 2.62, 24.21], [5.16, 3.94, 23.97], [7.45, 5.04, 23.71], [5.28, 6.55, 23.71], [9.79, 3.93, 23.94], [11.97, 5.19, 24.12], [9.71, 6.55, 23.77], [3.0, 3.5, 20.78], [1.52, 0.86, 20.77], [4.47, 6.08, 20.78], [9.02, 3.48, 20.84], [7.52, 0.87, 20.87], [10.54, 6.08, 20.79], [6.01, 3.48, 20.86], [4.5, 0.86, 20.8], [7.51, 6.12, 20.77], [10.51, 4.34, 21.98], [9.16, 1.66, 22.0], [12.02, 6.95, 21.99], [7.5, 4.51, 22.0], [5.9, 1.68, 22.08], [8.97, 6.95, 22.12], [4.48, 4.36, 21.99], [2.97, 1.72, 22.11], [6.0, 6.96, 22.06], [8.09, 6.27, 1.26], [10.35, 7.58, 1.3], [3.56, 1.02, 1.24], [12.62, 6.27, 1.34], [5.86, 7.59, 1.18], [8.12, 1.0, 1.3], [5.82, 2.33, 1.34], [8.13, 3.67, 1.4], [5.81, 4.98, 1.3], [10.36, 2.34, 1.26], [3.59, 3.65, 1.3], [10.33, 4.95, 1.34], [9.22, 4.32, 3.56], [11.49, 5.64, 3.56], [9.19, 6.93, 3.54], [4.7, 4.31, 3.56], [6.96, 5.64, 3.54], [4.69, 6.93, 3.56], [6.96, 0.41, 3.56], [9.24, 1.71, 3.54], [6.94, 3.0, 3.57], [2.45, 0.4, 3.53], [4.7, 1.71, 3.56], [2.43, 3.0, 3.54], [10.33, 2.38, 5.8], [3.57, 3.69, 5.8], [10.33, 4.99, 5.82], [5.82, 2.37, 5.81], [8.09, 3.69, 5.81], [5.8, 4.99, 5.8], [12.59, 6.3, 5.81], [5.82, 7.61, 5.83], [8.08, 1.06, 5.81], [8.07, 6.29, 5.8], [10.34, 7.61, 5.82], [3.54, 1.06, 5.8], [2.41, 0.42, 8.06], [4.66, 1.75, 8.07], [2.38, 3.0, 8.03], [6.95, 0.44, 8.09], [9.2, 1.72, 8.1], [6.96, 3.06, 8.01], [4.68, 4.36, 8.05], [6.95, 5.66, 8.07], [4.66, 6.96, 8.11], [9.2, 4.35, 8.07], [11.46, 5.66, 8.1], [9.17, 6.95, 8.05], [8.05, 6.32, 10.3], [5.68, -0.11, 10.21], [3.49, 1.11, 10.47], [12.58, 6.3, 10.3], [5.85, 7.58, 10.4], [7.99, 1.24, 10.48], [5.78, 2.46, 10.18], [8.08, 3.72, 10.29], [5.82, 5.03, 10.33], [10.31, 2.36, 10.31], [3.39, 3.76, 10.14], [10.29, 4.92, 10.42], [10.53, 4.21, 13.74], [9.15, 1.76, 13.76], [12.0, 6.9, 13.87], [7.54, 4.51, 13.8], [6.11, 1.69, 13.9], [9.0, 6.88, 13.79], [4.54, 4.28, 13.77], [2.82, 1.82, 13.82], [6.09, 6.87, 13.72], [3.04, 3.47, 15.07], [1.52, 0.78, 15.06], [4.54, 6.04, 15.02], [8.98, 3.52, 15.04], [7.6, 0.86, 15.1], [10.53, 6.02, 15.09], [6.06, 3.46, 15.04], [4.49, 0.85, 15.04], [7.53, 6.1, 15.2], [10.53, 4.32, 16.52], [9.04, 1.72, 16.54], [12.04, 6.95, 16.54], [7.53, 4.33, 16.55], [6.04, 1.71, 16.52], [9.05, 6.96, 16.54], [4.54, 4.33, 16.5], [3.02, 1.72, 16.52], [6.0, 6.94, 16.55], [3.01, 3.47, 17.93], [1.51, 0.86, 17.93], [4.5, 6.08, 17.92], [9.03, 3.46, 17.94], [7.53, 0.86, 17.96], [10.53, 6.08, 17.94], [6.02, 3.46, 17.94], [4.53, 0.86, 17.94], [7.52, 6.08, 17.97], [10.53, 4.34, 19.33], [9.04, 1.73, 19.36], [12.03, 6.95, 19.34], [7.52, 4.34, 19.36], [6.02, 1.73, 19.38], [9.03, 6.96, 19.35], [4.51, 4.34, 19.33], [3.01, 1.74, 19.34], [5.99, 6.95, 19.33], [7.59, 6.01, 12.74], [6.21, 1.14, 12.28], [4.59, 3.84, 12.12], [8.71, -0.03, 12.49], [10.66, 6.49, 12.3], [10.53, 2.61, 12.84], [4.62, 2.03, 11.99]]}, "run_times": ["search for forms and paths on the learned potential PET-MAD, 3 runs (82 to 142 atoms): 64 to 5,159 s each on 16 vCPUs (AMD EPYC, Intel Xeon).", "r²SCAN relaxations of forms, paths and saddles in the DFT code, 49 runs (142 atoms): 12 to 121 s each on one H100.", "force constants on the learned potential PET-MAD, from which DFT's optimiser starts, 37 runs (142 atoms): 31 to 126 s each on 8 vCPUs (AMD EPYC, Intel Xeon).", "r²SCAN relaxations of forms, paths and saddles in the DFT code, 38 runs (82 to 142 atoms): 63 to 4,019 s each on 8 vCPUs (AMD EPYC, AMD EPYC 9755, Intel Xeon).", "search for forms and paths on the learned potential PET-MAD, 62 runs (82 to 142 atoms): 1 to 1,923 s each on 8 vCPUs (AMD EPYC, AMD EPYC 9755, Intel Xeon).", "r²SCAN single point, with a search for lower electronic states, in the DFT code, 11 runs (142 to 433 atoms): 51 to 83 s each on one H100.", "PBEsol stresses of the perfect crystal, for its lattice, in the DFT code (3 atoms): 20 s on 16 vCPUs (AMD EPYC).", "PBEsol single point, with a search for lower electronic states, in the DFT code, 5 runs (141 to 433 atoms): 26 to 42 s each on one H100.", "RPBE stresses of the perfect crystal, for its lattice, in the DFT code (3 atoms): 19 s on 16 vCPUs (AMD EPYC).", "RPBE single point, with a search for lower electronic states, in the DFT code, 5 runs (141 to 433 atoms): 27 to 42 s each on one H100.", "r²SCAN single point, with a search for lower electronic states, in the DFT code (141 atoms): 1,456 s on 16 vCPUs (Intel Xeon).", "r²SCAN relaxations of forms, paths and saddles in the DFT code, 3 runs (82 atoms): 1,279 to 2,006 s each on 32 vCPUs (AMD EPYC 9755).", "r²SCAN single point, with a search for lower electronic states, in the DFT code, 6 runs (81 to 82 atoms): 327 to 573 s each on 8 vCPUs (AMD EPYC, Intel Xeon).", "PBEsol single point, with a search for lower electronic states, in the DFT code, 4 runs (81 to 82 atoms): 200 to 253 s each on 8 vCPUs (AMD EPYC, Intel Xeon).", "RPBE single point, with a search for lower electronic states, in the DFT code, 4 runs (81 to 82 atoms): 152 to 261 s each on 8 vCPUs (AMD EPYC, Intel Xeon).", "r²SCAN relaxation (82 atoms): 105 s on 8 vCPUs (AMD EPYC).", "rev-vdW-DF2 stresses of the perfect crystal, for its lattice, in the DFT code (3 atoms): 36 s on 16 vCPUs (Intel Xeon).", "rev-vdW-DF2 single point, with a search for lower electronic states, in the DFT code, 2 runs (81 to 82 atoms): 183 to 313 s each on 8 vCPUs (AMD EPYC, Intel Xeon).", "r²SCAN relaxation (433 atoms): 20 s on one H100.", "rev-vdW-DF2 single point, with a search for lower electronic states, in the DFT code, 2 runs (432 to 433 atoms): 29 to 45 s each on one H100."]}